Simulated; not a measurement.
{"formula": "La3Ag4P4O2", "space_group": "I4/mmm", "property": "plasma frequency and Fermi velocity", "method": {"name": "r²SCAN", "program": "The DFT code and BoltzTraP2 26.3.1", "known_error": "In our tests on 28 metals, its plasma frequencies missed the measured ones by 13% in the median and were mostly too high, most of all in the magnets Fe and FeSn, at 1.7 and 2.6 times the measured."}, "notes": ["BoltzTraP2 interpolated the bands from 11760 irreducible k-points. The sums over the Fermi surface are at 300 K, without spin–orbit coupling. The plasma frequency is Drude's, unscreened. All electrons are taken to have one mean free path λ, which isn't calculated. Correlations that make electrons heavier are left out."], "structure": {"cell": {"a": 4.169, "c": 28.678}, "sites": [["La", "2a", 0, 0, 0], ["La", "4e", 0, 0, 0.2911], ["Ag", "8g", 0, 0.5, 0.0995], ["P", "4e", 0, 0, 0.1496], ["P", "4e", 0, 0, 0.4619], ["O", "4d", 0, 0.5, 0.25]], "relaxed_in": "r²SCAN", "starting_structure": "a calculated one from the Open Quantum Materials Database"}, "values": {"plasma_frequency_eV": 2.42, "rms_fermi_velocity_1e5_m_per_s": 4.4, "resistivity_times_mean_free_path_1e-16_ohm_m2": 40.5, "lowest_plasma_frequency_eV": 0.54, "highest_plasma_frequency_eV": 2.94, "resistivity_times_mean_free_path_along_best_axis_1e-16_ohm_m2": 27.9, "resistivity_times_mean_free_path_along_worst_axis_1e-16_ohm_m2": 446}, "ground_state": {"method": "r²SCAN", "program": "dft", "energy_above_hull_meV_per_atom": 48, "magnetic_order": "none"}, "notes_on_the_results": {"notes": ["The plasma frequency is 2.94 eV in the ab plane and 0.54 along c, with a root mean square of 2.42. On their own k-mesh, these sums have 0.22 states per eV and atom at the Fermi level.", "The resistivity times λ is 27.9 × 10⁻¹⁶ Ω m² in the ab plane and 446 along c, with a harmonic mean of 40.5."]}, "run_times": {"this_property": ["r²SCAN single point with band energies (13 atoms, 200 k-points, bands at 40 k-points): 30 s on 4 vCPUs (AMD EPYC).", "r²SCAN single point with band energies, 26 runs (13 atoms, 200 k-points): from 12 s (bands at 106 k-points) to 63 s (bands at 1,069 k-points) on 16 vCPUs (AMD EPYC), summing to 15 min.", "BoltzTraP2, band interpolation and Boltzmann transport, 5 runs (13 atoms, 5 bands): from 2 s (40 irreducible k-points) to 12 s (1,380 irreducible k-points) on 4 vCPUs (AMD EPYC), summing to 22 s.", "BoltzTraP2, band interpolation and Boltzmann transport, 2 runs (13 atoms, 5 bands): 86 s (3,927 irreducible k-points) and 14 min (11,760 irreducible k-points) on 32 vCPUs.", "Together these used 12 vCPU-hours."]}}